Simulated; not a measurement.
{"formula": "CdIn2TiO6", "space_group": "R3", "property": "Bader charges", "method": {"name": "r²SCAN, with Bader's analysis of the density", "program": "our DFT code", "known_error": "In our tests on over 100 crystals, our DFT code's and VASP's mean charges of an element differed by 0.01 e in the median, and by about 0.3 e at most, in perchlorates, where our DFT code's match a calculation with all the electrons."}, "notes": ["A Bader charge is not an oxidation state: in a salt it's usually smaller, and in an alloy it also counts how the atoms share the space.", "Our own script averages the atoms' charges, and gives any maximum of the density on a bond between two like atoms of a non-metal or metalloid to those atoms.", "The remaining notes are on the crystal's structure and ground state.", "The gap in r²SCAN is typically 20 to 30% too narrow, by our tests."], "structure": {"cell": {"a": 5.431, "c": 14.451}, "sites": [["Cd", "3a", 0, 0, 0], ["In", "3a", 0, 0, 0.2214], ["In", "3a", 0, 0, 0.7255], ["Ti", "3a", 0, 0, 0.5148], ["O", "9b", 0.0284, 0.3389, 0.1233], ["O", "9b", 0.0641, 0.6827, 0.28]], "relaxed_in": "r²SCAN", "starting_structure": "a calculated one from the Alexandria database"}, "values": {"mean_charges_e": {"Cd": 1.31, "In": 1.97, "Ti": 2.34, "O": -1.27}, "mean_basin_volumes_Å3": {"Cd": 14.4, "In": 11.9, "Ti": 7.1, "O": 13.0}}, "ground_state": {"method": "r²SCAN", "program": "our DFT code", "energy_above_hull_meV_per_atom": 54, "magnetic_order": "none"}, "run_times": {"this_property": ["Our DFT code, r²SCAN single point with Bader charges (10 atoms, 7×7×7 k-mesh): 9 s on 4 vCPUs (AMD EPYC)."]}}